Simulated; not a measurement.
{"series": "A molecule breaks one of its bonds on a bare surface (the surface: bare NiO(100))", "what_changes": "the etchant", "about": "These values are gathered from the members' own records, and the series may have further members that aren't given here. A pair of members is compared in the methods that have both. The methods disagree on it if two put it in opposite orders, each by more than any stated margin, and it's otherwise too close to tell if one is within that margin. Signs are counted likewise. A percentage is null where the mean size is within the margin. Agreement between methods doesn't show that they're right.", "quantities": [{"quantity": "the barrier from the lowest earlier minimum on the surface to the saddle, in eV", "methods_and_checks": ["Plane-wave PAW DFT on slabs in the DFT code, with no zero-point terms. A learned potential proposed the structures, r²SCAN+rVV10 converged them, and any other method is a single point on those. This sort of step hasn't been checked against measurements. Where 17 saddles from the same search were set against experiments, mostly for small molecules on silicon and metals, r²SCAN+rVV10's energy from the gas was off by 0.38 eV on average (70% of their mean size), and too low in 16. RPBE has no dispersion term, so can put a state that dispersion binds, as it does a large adsorbed molecule, far too high. The methods' agreement is therefore also counted without it."]}, {"quantity": "the largest rise on the whole way from the reactants to the products, any desorption included, in eV", "methods_and_checks": ["Plane-wave PAW DFT on slabs in the DFT code, with no zero-point terms. A learned potential proposed the structures, r²SCAN+rVV10 converged them, and any other method is a single point on those. This sort of step hasn't been checked against measurements. Where 17 saddles from the same search were set against experiments, mostly for small molecules on silicon and metals, r²SCAN+rVV10's energy from the gas was off by 0.38 eV on average (70% of their mean size), and too low in 16. RPBE has no dispersion term, so can put a state that dispersion binds, as it does a large adsorbed molecule, far too high. The methods' agreement is therefore also counted without it."]}, {"quantity": "the saddle's energy from the gas, in eV", "methods_and_checks": ["Plane-wave PAW DFT on slabs in the DFT code, with no zero-point terms. A learned potential proposed the structures, r²SCAN+rVV10 converged them, and any other method is a single point on those. This sort of step hasn't been checked against measurements. Where 17 saddles from the same search were set against experiments, mostly for small molecules on silicon and metals, r²SCAN+rVV10's energy from the gas was off by 0.38 eV on average (70% of their mean size), and too low in 16. RPBE has no dispersion term, so can put a state that dispersion binds, as it does a large adsorbed molecule, far too high. The methods' agreement is therefore also counted without it."]}, {"quantity": "the reaction energy, in eV", "methods_and_checks": ["Plane-wave PAW DFT on slabs in the DFT code, with no zero-point terms. A learned potential proposed the structures, r²SCAN+rVV10 converged them, and any other method is a single point on those. This sort of step hasn't been checked against measurements. Where 17 saddles from the same search were set against experiments, mostly for small molecules on silicon and metals, r²SCAN+rVV10's energy from the gas was off by 0.38 eV on average (70% of their mean size), and too low in 16. RPBE has no dispersion term, so can put a state that dispersion binds, as it does a large adsorbed molecule, far too high. The methods' agreement is therefore also counted without it. A member's note names its product. In a plain one just one of the gas's bonds has parted, no halogen has taken the site of one of the surface's anions, and no two of those have bonded. A product that has reacted further can lie far lower, and so doesn't compare with plain ones."], "members": [{"member": "Br₂", "note": "Its own record lists a doubt. Its path ends as 2 Br (each on 1 Ni), where those two aren't free atoms, but lie 2.9 Å apart as the molecule's anion. It's to the lowest product found, which is at another bond or site than the path. The lowest product found is 2 Br (each on 2 Ni).", "r²SCAN+rVV10": -1.64, "HSE06-D3(BJ)": -0.24, "rev-vdW-DF2": -2.43, "RPBE": -1.38}, {"member": "CCl₄", "note": "Its own record lists a doubt. Its path ends as CCl₃ (on 2 Ni) + Cl (on 1 Ni), where the CCl₃ is held only through its Cl, with no bond from its C to the surface. It's to the lowest product found, which is at another bond or site than the path. The path's own is -0.36 eV in r²SCAN+rVV10. The lowest product also has Ni46–O94 parted, which its energy includes. The lowest product found with no other bond of the gas parted is CCl₃ (on 2 Ni and 1 O) + Cl (on 1 Ni).", "r²SCAN+rVV10": -1.92, "HSE06-D3(BJ)": -1.77, "rev-vdW-DF2": -1.88, "RPBE": -0.52}, {"member": "CF₃I", "note": "Its own record lists a doubt. Its path ends as CF₃ (near the surface, with no covalent bond to it) + I (on 2 Ni). It's to the lowest product found, which is at another bond or site than the path. The path's own is +0.38 eV in r²SCAN+rVV10. The lowest product also has Ni33–O81 parted, which its energy includes. The lowest product found with no other bond of the gas parted, no halogen in an anion's site and no new bond between anions is CF₃ (on 1 O) + I (on 2 Ni).", "r²SCAN+rVV10": -1.86, "HSE06-D3(BJ)": -1.8, "rev-vdW-DF2": -1.78, "RPBE": -0.78}, {"member": "CF₄", "note": "Its own record lists a doubt. Its path ends as CF₃ (on 1 Ni and 1 O) + F (on 1 Ni). DFT also met a lower product, in which F98 has taken O81's site, for a reaction energy of -1.45 eV in r²SCAN+rVV10.", "r²SCAN+rVV10": -0.33, "HSE06-D3(BJ)": -0.04, "rev-vdW-DF2": -0.21, "RPBE": 0.54}, {"member": "CHF₃", "note": "Its own record lists a doubt. One of its states has partly filled levels, and so no true spin state. Its path ends as CHF₂ (near the surface, with no covalent bond to it) + F (on 1 Ni). It's to the lowest product found, which is at another bond or site than the path. The path's own is +1.67 eV in r²SCAN+rVV10. The lowest product found with no other bond of the gas parted is CHF₂ (on 1 O) + F (on 1 Ni).", "r²SCAN+rVV10": -0.59, "HSE06-D3(BJ)": -0.34, "rev-vdW-DF2": -0.41, "RPBE": 0.37}, {"member": "CH₂F₂", "note": "Its own record lists a doubt. Its path ends as CH₂F (on 1 Ni and 1 O) + F (on 1 Ni). It's to the lowest product found, which is at another bond or site than the path. The path's own is -0.40 eV in r²SCAN+rVV10. The lowest product found with no other bond of the gas parted is another form of CH₂F (on 1 Ni and 1 O) + F (on 1 Ni).", "r²SCAN+rVV10": -0.49, "HSE06-D3(BJ)": -0.27, "rev-vdW-DF2": -0.33, "RPBE": 0.37}, {"member": "CH₃Cl", "note": "Its own record lists a doubt. Its path ends as CH₃ (on 1 Ni) + Cl (on 1 Ni). It's to the lowest product found, which is at another bond or site than the path. The path's own is +0.09 eV in r²SCAN+rVV10. r²SCAN+rVV10 chose that product, and in rev-vdW-DF2 the record's other one is lower. The lowest product found with no other bond of the gas parted is CH₃ (on 1 O) + Cl (on 1 Ni).", "r²SCAN+rVV10": -0.54, "HSE06-D3(BJ)": -0.49, "rev-vdW-DF2": -0.48, "RPBE": 0.26}, {"member": "CH₃F", "note": "Its own record lists a doubt. Its path ends as CH₃ (on 1 Ni) + F (on 1 Ni). It's to the lowest product found, which is at another bond or site than the path. The path's own is +0.47 eV in r²SCAN+rVV10. r²SCAN+rVV10 chose that product, and in rev-vdW-DF2 the record's other one is lower. The lowest product found with no other bond of the gas parted is CH₃ (on 1 O) + F (on 1 Ni).", "r²SCAN+rVV10": -0.2, "HSE06-D3(BJ)": -0.07, "rev-vdW-DF2": -0.13, "RPBE": 0.47}, {"member": "COF₂", "note": "Its own record lists a doubt. Its path starts from an adduct with the surface, whose forming wasn't followed. Its path ends as COF (on 1 Ni and 1 O) + F (on 2 Ni), with the surface's Ni33–O81 parted. It's to the lowest product found, which is at another bond or site than the path. The path's own is -0.54 eV in r²SCAN+rVV10. The lowest product also has O49–Ni65, Ni65–O81 and Ni65–O93 parted, which its energy includes. The lowest product found with no other bond of the gas parted is another form of COF (on 1 Ni and 1 O) + F (on 2 Ni).", "r²SCAN+rVV10": -0.7, "HSE06-D3(BJ)": -0.45, "rev-vdW-DF2": -0.8, "RPBE": -0.13, "ωB97M-V": -0.39}, {"member": "ClF₃", "note": "Its own record lists a doubt. Its path ends as ClF₂ (on 2 Ni) + F (on 1 Ni). It's to the lowest product found, which is at another bond or site than the path. The path's own is -3.61 eV in r²SCAN+rVV10. The lowest product found with no other bond of the gas parted is ClF₂ (on 2 Ni) + F (on 2 Ni).", "r²SCAN+rVV10": -3.73, "HSE06-D3(BJ)": -2.15, "rev-vdW-DF2": -4.24, "RPBE": -3.18}, {"member": "Cl₂", "note": "Its own record lists a doubt. Its path ends as 2 Cl (each on 1 Ni). It's to the lowest product found, which is at another bond or site than the path. The lowest product found is Cl (on 1 Ni) + Cl (on 2 Ni). The product's fragments have taken electrons from the slab's valence band, which all but closes its gap. Semilocal DFT tends to spread such holes out, and so probably puts this product too low.", "r²SCAN+rVV10": -1.91, "HSE06-D3(BJ)": -0.08, "rev-vdW-DF2": -2.73, "RPBE": -1.86}, {"member": "F₂", "note": "Its own record lists a doubt. Its path ends as 2 F (each on 1 Ni). It's to the lowest product found, which is at another bond or site than the path. The path's own is -4.03 eV in r²SCAN+rVV10. The lowest product also has O49–Ni65, Ni65–O81 and Ni65–O84 parted, which its energy includes. The lowest product found is 2 F (each on 2 Ni).", "r²SCAN+rVV10": -4.41, "HSE06-D3(BJ)": -2.66, "rev-vdW-DF2": -5.23, "RPBE": -4.54}, {"member": "NF₃", "note": "Its own record lists a doubt. Its path ends as F (on 1 Ni) + NF₂ (on 1 Ni). The product's fragments have taken electrons from the slab's valence band, which all but closes its gap. Semilocal DFT tends to spread such holes out, and so probably puts this product too low. At another site the product's fragments didn't hold, but parted further as DFT relaxed them, for a reaction energy of -1.43 eV in r²SCAN+rVV10.", "r²SCAN+rVV10": -1.28, "HSE06-D3(BJ)": 0.36, "rev-vdW-DF2": -1.81, "RPBE": -0.97}, {"member": "PF₃", "note": "Its own record lists a doubt. Its path ends as F (on 1 Ni) + PF₂ (on 1 O), which forms POF₂, where the POF₂ is held as an anion, with a Bader charge of -0.8. It's to the lowest product found, which is at another bond or site than the path. The path's own is -0.03 eV in r²SCAN+rVV10. The lowest product also has O49–Ni65, Ni65–O81 and Ni65–O93 parted, which its energy includes. The lowest product found with no other bond of the gas parted is F (on 2 Ni) + PF₂ (on 1 Ni and 1 O).", "r²SCAN+rVV10": -0.54, "HSE06-D3(BJ)": -0.2, "rev-vdW-DF2": -0.73, "RPBE": 0.11, "ωB97M-V": 0.11}, {"member": "SF₄", "note": "Its own record lists a doubt. Its path starts from an adduct with the surface, whose forming wasn't followed. Its path ends as F (on 1 Ni) + SF₃ (on 2 Ni and 1 O), with the surface's Ni33–O81 parted. It's to the lowest product found, which is at another bond or site than the path. The path's own is -0.76 eV in r²SCAN+rVV10. The lowest product also has Ni33–O81, O49–Ni65, Ni65–O81 and Ni65–O93 parted, which its energy includes. The lowest product found with no other bond of the gas parted is F (on 2 Ni) + SF₃ (on 2 Ni and 1 O).", "r²SCAN+rVV10": -0.87, "HSE06-D3(BJ)": -0.56, "rev-vdW-DF2": -0.99, "RPBE": -0.18, "ωB97M-V": -0.51}, {"member": "SF₆", "note": "Its own record lists a doubt. Its path ends as 2 F (each on 1 Ni) + SF₄ (on 1 Ni), where S97–F101 is stretched by over a fifth, where the SF₄ is held only through its F, with no bond from its S to the surface. The lowest product also has Ni46–O94 parted, which its energy includes. The lowest product found with no other bond of the gas parted, no halogen in an anion's site and no new bond between anions is F (on 1 Ni) + SF₅ (on 1 O).", "r²SCAN+rVV10": -0.39, "HSE06-D3(BJ)": -0.14, "rev-vdW-DF2": -0.37, "RPBE": 0.6}, {"member": "SOCl₂", "note": "Its own record lists a doubt. Its path starts from an adduct with the surface, whose forming wasn't followed. Its path ends as Cl (on 1 Ni) + SOCl (on 2 Ni and 1 O), with the surface's Ni33–O81 parted. It's to the lowest product found, which is at another bond or site than the path. The path's own is -1.55 eV in r²SCAN+rVV10. The lowest product also has Ni33–O81 parted, which its energy includes. The lowest product found with no other bond of the gas parted, no halogen in an anion's site and no new bond between anions is another form of Cl (on 1 Ni) + SOCl (on 2 Ni and 1 O). DFT also met a lower product, in which Cl99 has taken O81's site, for a reaction energy of -2.93 eV in r²SCAN+rVV10.", "r²SCAN+rVV10": -1.8, "HSE06-D3(BJ)": -1.72, "rev-vdW-DF2": -1.72, "RPBE": -0.47}], "agreement": {"margin": 0.03, "all methods but RPBE": {"on_each_member's_sign": {"agree": 15, "disagree": 2}, "on_each_pair's_order": {"agree": 97, "disagree": 34, "too_close_to_tell": 5}}, "all methods": {"on_each_member's_sign": {"agree": 9, "disagree": 8}, "on_each_pair's_order": {"agree": 93, "disagree": 40, "too_close_to_tell": 3}}, "HSE06-D3(BJ) against r²SCAN+rVV10": {"on_each_member's_sign": {"agree": 16, "disagree": 1}, "on_each_pair's_order": {"agree": 104, "disagree": 26, "too_close_to_tell": 6}, "mean_difference": 0.622, "mean_absolute_difference_as_percent_of_the_mean_size": 45.6, "mean_absolute_difference_in_changes_between_members_as_percent_of_their_mean_size": 56.4}, "rev-vdW-DF2 against r²SCAN+rVV10": {"on_each_member's_sign": {"agree": 17, "disagree": 0}, "on_each_pair's_order": {"agree": 126, "disagree": 7, "too_close_to_tell": 3}, "mean_difference": -0.181, "mean_absolute_difference_as_percent_of_the_mean_size": 20.2, "mean_absolute_difference_in_changes_between_members_as_percent_of_their_mean_size": 31.6}, "ωB97M-V against r²SCAN+rVV10": {"on_each_member's_sign": {"agree": 2, "disagree": 1}, "on_each_pair's_order": {"agree": 3, "disagree": 0}, "mean_difference": 0.44, "mean_absolute_difference_as_percent_of_the_mean_size": 62.6, "mean_absolute_difference_in_changes_between_members_as_percent_of_their_mean_size": 103.0}, "RPBE against r²SCAN+rVV10": {"on_each_member's_sign": {"agree": 10, "disagree": 7}, "on_each_pair's_order": {"agree": 121, "disagree": 12, "too_close_to_tell": 3}, "mean_difference": 0.701, "mean_absolute_difference_as_percent_of_the_mean_size": 52.5, "mean_absolute_difference_in_changes_between_members_as_percent_of_their_mean_size": 38.1}}}, {"quantity": "the adsorption energy, in eV", "methods_and_checks": ["Plane-wave PAW DFT on slabs in the DFT code, with no zero-point terms. A learned potential proposed the structures, r²SCAN+rVV10 converged them, and any other method is a single point on those. This sort of step hasn't been checked against measurements. Where 17 saddles from the same search were set against experiments, mostly for small molecules on silicon and metals, r²SCAN+rVV10's energy from the gas was off by 0.38 eV on average (70% of their mean size), and too low in 16. RPBE has no dispersion term, so can put a state that dispersion binds, as it does a large adsorbed molecule, far too high. The methods' agreement is therefore also counted without it."], "members": [{"member": "CCl₄", "note": "Its own record lists a doubt. ", "r²SCAN+rVV10": -0.85, "HSE06-D3(BJ)": -0.72, "rev-vdW-DF2": -0.69, "RPBE": 0.4}, {"member": "CF₃I", "note": "Its own record lists a doubt.", "r²SCAN+rVV10": -0.67, "HSE06-D3(BJ)": -0.6, "rev-vdW-DF2": -0.53, "RPBE": 0.26}, {"member": "CF₄", "note": "Its own record lists a doubt.", "r²SCAN+rVV10": -0.34, "HSE06-D3(BJ)": -0.2, "rev-vdW-DF2": -0.17, "RPBE": 0.27}, {"member": "CHF₃", "note": "Its own record lists a doubt. One of its states has partly filled levels, and so no true spin state.", "r²SCAN+rVV10": -0.44, "HSE06-D3(BJ)": -0.28, "rev-vdW-DF2": -0.23, "RPBE": 0.29}, {"member": "CH₂F₂", "note": "Its own record lists a doubt.", "r²SCAN+rVV10": -0.51, "HSE06-D3(BJ)": -0.31, "rev-vdW-DF2": -0.3, "RPBE": 0.28}, {"member": "CH₃Cl", "note": "Its own record lists a doubt.", "r²SCAN+rVV10": -0.61, "HSE06-D3(BJ)": -0.52, "rev-vdW-DF2": -0.51, "RPBE": 0.15}, {"member": "CH₃F", "note": "Its own record lists a doubt.", "r²SCAN+rVV10": -0.49, "HSE06-D3(BJ)": -0.35, "rev-vdW-DF2": -0.33, "RPBE": 0.15}, {"member": "COF₂", "note": "Its lowest adsorbed state is an adduct, at -1.15 eV in r²SCAN+rVV10. Its path starts from an adduct with the surface, whose forming wasn't followed."}, {"member": "NF₃", "note": "Its own record lists a doubt.", "r²SCAN+rVV10": -0.54, "HSE06-D3(BJ)": -0.28, "rev-vdW-DF2": -0.41, "RPBE": 0.2}, {"member": "SF₄", "note": "Its lowest adsorbed state is an adduct, at -1.17 eV in r²SCAN+rVV10. Its path starts from an adduct with the surface, whose forming wasn't followed."}, {"member": "SF₆", "note": "Its own record lists a doubt.", "r²SCAN+rVV10": -0.36, "HSE06-D3(BJ)": -0.28, "rev-vdW-DF2": -0.21, "RPBE": 0.28}], "agreement": {"margin": 0.03, "all methods but RPBE": {"on_each_member's_sign": {"agree": 9, "disagree": 0}, "on_each_pair's_order": {"agree": 26, "disagree": 1, "too_close_to_tell": 9}}, "all methods": {"on_each_member's_sign": {"agree": 0, "disagree": 9}, "on_each_pair's_order": {"agree": 9, "disagree": 12, "too_close_to_tell": 15}}, "HSE06-D3(BJ) against r²SCAN+rVV10": {"on_each_member's_sign": {"agree": 9, "disagree": 0}, "on_each_pair's_order": {"agree": 27, "disagree": 1, "too_close_to_tell": 8}, "mean_difference": 0.141, "mean_absolute_difference_as_percent_of_the_mean_size": 26.4, "mean_absolute_difference_in_changes_between_members_as_percent_of_their_mean_size": 37.8}, "rev-vdW-DF2 against r²SCAN+rVV10": {"on_each_member's_sign": {"agree": 9, "disagree": 0}, "on_each_pair's_order": {"agree": 31, "disagree": 0, "too_close_to_tell": 5}, "mean_difference": 0.159, "mean_absolute_difference_as_percent_of_the_mean_size": 29.7, "mean_absolute_difference_in_changes_between_members_as_percent_of_their_mean_size": 22.3}, "RPBE against r²SCAN+rVV10": {"on_each_member's_sign": {"agree": 0, "disagree": 9}, "on_each_pair's_order": {"agree": 11, "disagree": 12, "too_close_to_tell": 13}, "mean_difference": 0.788, "mean_absolute_difference_as_percent_of_the_mean_size": 147.4, "mean_absolute_difference_in_changes_between_members_as_percent_of_their_mean_size": 111.9}}}]}